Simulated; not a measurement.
{"formula": "Ce8Sb2S15", "space_group": "I4_1cd", "property": "relaxed structure and ground state", "method": {"name": "PBEsol", "program": "dft", "in_general": "The crystal is relaxed with density functional theory in a plane-wave PAW code, using PBEsol, a GGA functional, with spin. DFT starts from a learned potential's guess (PET-MAD or PET-OMat) where that lies near the starting structure, and from the starting structure too where the guess goes far. A few collinear magnetic orders are tried wherever a moment survives, and the relaxation keeps the starting symmetry unless such an order lowers it. All this is at 0 K, for perfectly ordered crystals, without zero-point energy, spin–orbit coupling, a Hubbard U or long-range dispersion forces.", "caveats": ["The ground state's runs didn't search the filling of the open d or f shell, so a state of lower energy, perhaps with a gap, may have been missed."]}, "notes": ["Ce's 4f electrons are in the valence. Functionals often place such levels poorly, and we haven't tested PBEsol on them."], "structure": {"cell": {"a": 15.367, "c": 19.372}, "sites": [["Ce", "16b", 0.0203, 0.1528, 0], ["Ce", "16b", 0.0196, 0.3481, 0.882], ["Ce", "16b", 0.1393, 0.2074, 0.2488], ["Ce", "16b", 0.1463, 0.3506, 0.0675], ["Sb", "16b", 0.106, 0.2838, 0.662], ["S", "8a", 0, 0, 0.0651], ["S", "16b", 0.0253, 0.1733, 0.3631], ["S", "16b", 0.0252, 0.3301, 0.5189], ["S", "16b", 0.0416, 0.3486, 0.1905], ["S", "16b", 0.0335, 0.1438, 0.6969], ["S", "16b", 0.1564, 0.1669, 0.1018], ["S", "16b", 0.1604, 0.2504, 0.9408], ["S", "16b", 0.162, 0.3305, 0.7805]], "relaxed_in": "PBEsol", "starting_structure": "a measured one from the Crystallography Open Database", "before_relaxation": {"space_group": "I4_1cd", "cell": {"a": 15.787, "c": 19.799}, "sites": [["Ce", "16b", 0.0189, 0.1498, 0], ["Ce", "16b", 0.0196, 0.3455, 0.8804], ["Ce", "16b", 0.1383, 0.2067, 0.248], ["Ce", "16b", 0.1424, 0.3506, 0.0671], ["Sb", "16b", 0.1028, 0.2844, 0.6651], ["S", "8a", 0, 0, 0.0689], ["S", "16b", 0.0235, 0.1714, 0.3612], ["S", "16b", 0.0267, 0.3267, 0.5164], ["S", "16b", 0.0367, 0.3487, 0.1914], ["S", "16b", 0.038, 0.1475, 0.6945], ["S", "16b", 0.1569, 0.1666, 0.1011], ["S", "16b", 0.1589, 0.2464, 0.9411], ["S", "16b", 0.1606, 0.3267, 0.7778]]}}, "values": {"volume_Å3_per_atom": 22.87, "density_g_per_cm3": 5.36, "formation_energy_eV_per_atom": -1.657, "band_gap_eV": 0.0, "magnetic_order": "ferromagnetic", "net_spin_moment_μB_per_formula_unit": 7.99, "largest_atomic_spin_moment_μB": 0.9}, "measured": ["The calculation began from the structure of COD 1560442 (Zhao and Zhong, Journal of Solid State Chemistry, 2017, doi:10.1016/j.jssc.2017.04.011)."], "notes_on_the_results": {"notes": ["Relaxed Ce₈Sb₂S₁₅: space group I4_1cd, 100 atoms in the primitive cell, 22.87 Å³ per atom, 5.36 g/cm³", "Neighbours: Ce1 and Ce2 have 7 S at 2.68 to 2.98 Å [1 more S at 3.83 to 3.91 Å]. Ce3 has 8 S at 2.87 to 3.17 Å. Ce4 has 8 S at 2.82 to 2.94 Å. Sb has 7 S (3 at 2.51 to 2.55 and 4 at 2.96 to 3.31 Å) [1 more S at 3.91 Å]. S1 has 4 Ce (2 at 2.68 and 2 at 2.69 Å). S2 and S3 have 4 Ce at 2.76 to 2.87 Å and 1 Sb at 3.12 to 3.25 Å. S4 and S5 have 1 Sb at 2.51 to 2.54 Å and 3 Ce at 2.87 to 3.00 Å. S6 has 5 Ce at 2.88 to 2.93 Å. S7 has 5 Ce at 2.86 to 2.90 Å and 1 Sb at 2.96 Å. S8 has 2 Sb at 2.55 and 3.31 Å and 4 Ce at 2.93 to 3.17 Å. The shortest Ce–Sb distance is 3.72 Å and Ce–Ce 3.77 Å.", "Formation energy: −1.657 eV per atom, from fcc Ce (space group Fm-3m), rhombohedral Sb (space group R-3m) and orthorhombic S₈ (space group Fddd).", "Magnetism: undecided, since a doubled cell would be over our limit of 160 atoms, and so no order that alternates from cell to cell was tried. The results here are for the lowest order that was found without doubling the cell, which is ferromagnetic, with a net moment of 7.99 μB per formula unit (μ₀M = 0.163 T). The pairs that S bridges at over 140° are Ce–S–Ce at 5.51 to 5.90 Å (149 to 175°). The moments within atomic spheres, whose radii are about 0.4 of each atom's shortest bond and so grow with it, are Ce1 0.85, Ce2 0.84, Ce3 0.90, Ce4 0.85, Sb 0.03 μB.", "This is the lowest state found from 21 collinear starts (one more did not converge). On the structure relaxed from parallel spins, rougher runs with fewer k-points give the states these energies in meV per Ce, by the share of pairs that are opposed: parallel, 0; none of Ce1–Ce2 at 3.77 Å, none of Ce1–Ce4 at 3.83 Å, half of Ce3–Ce4 at 4.15 Å, none of Ce1–Ce2 at 4.21 Å, none of Ce3–Ce3 at 5.49 Å, half of Ce1–Ce3 at 5.51 Å and half of Ce3–Ce4 at 5.60 Å, +15.0; none of Ce1–Ce2 at 3.77 Å, none of Ce1–Ce4 at 3.83 Å, half of Ce3–Ce4 at 4.15 Å, none of Ce1–Ce2 at 4.21 Å, all of Ce3–Ce3 at 5.49 Å, half of Ce1–Ce3 at 5.51 Å and half of Ce3–Ce4 at 5.60 Å, +15.2. The list leaves out further states, from +17.5 up.", "Band gap (PBEsol): none, or under 0.05 eV, as the valence and conduction bands touch or nearly do. The density of states at the Fermi level, averaged over about 0.1 eV, is 2.23 per eV per atom. Its spin polarisation is 99%, in favour of the majority spin. It is on the verge of being a half-metal, and isn't counted as one: the minority spin has a gap of 1.71 eV, with the Fermi level within 0.05 eV of its upper edge."]}, "run_times": {"this_calculation": ["The learned potential PET-MAD, first guess at the structure, which DFT may not use (100 atoms): 19 s on 4 vCPUs (AMD EPYC).", "PBEsol single point, 7 runs (100 atoms): from 4.3 min (16 k-points, light settings) to 3.2 h (75 k-points, spin-polarised) on 16 vCPUs, summing to 6.0 h.", "PBEsol single point, 17 runs (100 atoms, spin-polarised): from 43 min to 5.3 h (both of those: 16 k-points, light settings) on 32 vCPUs, summing to 32 h.", "PBEsol relaxation (100 atoms, 16 k-points, spin-polarised, 8 steps): 1.7 h on 16 vCPUs (AMD EPYC).", "PBEsol single point, with its SCF unconverged, 18 runs (100 atoms, 16 k-points, spin-polarised, light settings): 23 min to 1.7 h each on 16 vCPUs, summing to 13 h.", "PBEsol single point, with its SCF unconverged (100 atoms, 75 k-points, spin-polarised): 1.9 h on 32 vCPUs (AMD EPYC).", "PBEsol single point, out of memory, 2 runs (100 atoms, spin-polarised): 1 s (16 k-points, light settings) and 2 s (75 k-points) on 32 vCPUs (AMD EPYC).", "PBEsol relaxation, with its SCF unconverged, 2 runs (100 atoms, 75 k-points, spin-polarised): 1.7 to 3.1 h each on 32 vCPUs.", "PBEsol relaxation, out of memory (100 atoms, 75 k-points, spin-polarised): 5 s on 32 vCPUs (Intel Xeon).", "PBEsol single point with band energies, 2 runs (100 atoms, 75 k-points, spin-polarised): 5.8 h (bands at 3 k-points) and 6.3 h (bands at 37 k-points) on 16 vCPUs (Intel Xeon).", "Together these used 1769 vCPU-hours."]}}